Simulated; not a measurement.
{"formula": "Fe4Pt5Au", "space_group": "P4/mmm", "property": "orbital make-up of the electronic states", "method": {"name": "r²SCAN, with Löwdin's projections of the states", "program": "our DFT code", "known_error": "In our tests on 61 crystals, our DFT code and VASP agreed within 0.05 eV on a centre and 1 point on a share nine times in ten, but another choice of orbitals often changes a share by 10 to 60% of itself, and typically moves a centre by 0.1 eV, or by 0.3 for an early metal's d and 0.7 for a metal's p."}, "notes": ["Our DFT code projects the states on free atoms' orbitals, made orthogonal by Löwdin's method, and our own script averages over energy, so counts and shares are approximate.", "A shell's centre is the mean energy of the middle 80% of its filled states, over all its element's atoms, and its marks are the means around their 10% and 90% points. Its count includes its share of the bonds, so a formally empty shell has one too.", "Energies are from the Fermi level, and states are counted down to −12 eV. A shell may have gaps between its marks, so its centre is a mean and needn't be a level. Weight in a distant band can pull a mark far out, and the centre too.", "Densities of states are of both spins, and are converged to about 5%, except beside narrow peaks and in dips. Those at the Fermi level are averaged over about 0.1 eV, so beside a steep edge they take in its tail.", "The rest of the states lies in shells that aren't named, such as most elements' outer s, or in no orbital, as between the atoms. Most metals' empty p shells aren't projected on, so their neighbours' counts and shares take in part of that weight.", "These states are calculated without spin–orbit coupling, which would split Au 5d and Pt 5d.", "The remaining notes are on the crystal's structure and ground state.", "r²SCAN puts the magnetic metals Cr, Fe and Co too low in energy beside many of their compounds, so one that has been made can seem unstable, most of all where that element is among its competing phases.", "r²SCAN can give a metal moments that are too large, or that the real one lacks, and can choose the wrong order."], "caution": "The crystal's structure or ground state is in some doubt; see the notes after the results.", "structure": {"cell": {"a": 2.754, "c": 19.035}, "sites": [["Fe", "2g", 0, 0, 0.097], ["Fe", "2g", 0, 0, 0.2915], ["Pt", "1c", 0.5, 0.5, 0], ["Pt", "2h", 0.5, 0.5, 0.194], ["Pt", "2h", 0.5, 0.5, 0.3849], ["Au", "1b", 0, 0, 0.5]], "relaxed_in": "r²SCAN", "starting_structure": "a calculated one from the Alexandria database"}, "values": {"filled_shells": {"Fe 3d": {"electrons_per_atom": 6.5, "centre_eV": -3.38, "lower_mark_eV": -5.6, "upper_mark_eV": -0.7}, "Pt 5d": {"electrons_per_atom": 9.1, "centre_eV": -3.59, "lower_mark_eV": -6.0, "upper_mark_eV": -1.3}, "Au 5d": {"electrons_per_atom": 9.7, "centre_eV": -4.43, "lower_mark_eV": -6.5, "upper_mark_eV": -1.9}}, "states_at_the_fermi_level_per_eV_per_atom": 0.63, "mean_states_per_eV_per_atom_in_ranges_from_the_fermi_level": {"−1.5 to 0 eV": 0.9, "−0.3 to 0 eV": 0.7, "0 to 0.3 eV": 0.56, "0 to 1.5 eV": 0.73}, "shares_at_the_fermi_level_percent": {"Fe 3d": 56, "Pt 5d": 22, "Au 5d": 3, "the rest": 19}, "states_at_the_fermi_level_per_eV_per_atom_of_its_element": {"Fe 3d": 0.88, "Pt 5d": 0.28, "Au 5d": 0.19}}, "ground_state": {"method": "r²SCAN", "program": "our DFT code", "energy_above_hull_meV_per_atom": 19, "magnetic_order": "ferromagnetic", "kind_of_order_is_decided_in_this_method": false}, "notes_on_the_results": {"notes": ["Within 1.5 eV of the Fermi level the density of states, per eV and atom and averaged over about 0.1 eV, is highest (1.24) at −1.25 eV. Within 1.5 eV of the Fermi level it is lowest (0.44) at +0.60 eV.", "The remaining notes are on the crystal's structure and ground state.", "The magnetic order is undecided, since the lowest states are too close to rank with confidence."]}, "run_times": {"this_property": ["Our DFT code, r²SCAN single point with density of states (10 atoms, 507 k-points, 2,304-point k-mesh for the density of states, spin-polarised): 48 s on 16 vCPUs (AMD EPYC)."]}}